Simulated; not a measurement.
{"formula": "GaAlAsP", "space_group": "R3m", "property": "Seebeck coefficient against doping and temperature", "of": {"carriers": "electrons"}, "method": {"name": "Boltzmann equation at a constant relaxation time, on HSE06's bands with spin–orbit coupling, as our own script fitted them to its levels and r²SCAN's", "program": "The DFT code and BoltzTraP2 26.3.1", "known_error": "In our only tests with gaps over 1 eV in r²SCAN, on three oxides and TiCoSb, whose gaps reach 2.2 eV, it fell short of all 14 measured coefficients, typically by a third."}, "notes": ["BoltzTraP2 interpolated the bands from 436 k-points that symmetry leaves distinct, and misses further points near the edges by about 1 meV.", "Each mass is that of one parabolic band with as many electrons and the same conductivity or Seebeck coefficient.", "The values without an axis are for grains of all orientations side by side.", "While one sign of carrier conducts, the coefficient depends on how the relaxation time changes with energy, and not on its length. The second set of values has scattering in proportion to the density of states, which in doped crystals missed measurements by more, nearly always falling short, and sometimes had the wrong sign.", "Doping only moves the Fermi level in the static crystal's bands, which is crude at 10²¹ per cm³. Phonon drag and polarons are left out, and whether the crystal can be so doped or so heated isn't calculated.", "The remaining notes are on the crystal's structure and ground state.", "The gap in r²SCAN is typically 20 to 30% too narrow, by our tests."], "structure": {"cell": {"a": 3.937, "c": 19.294}, "sites": [["Ga", "3a", 0, 0, 0], ["Al", "3a", 0, 0, 0.4957], ["As", "3a", 0, 0, 0.8729], ["P", "3a", 0, 0, 0.3728]], "relaxed_in": "r²SCAN", "starting_structure": "a calculated one from the Alexandria database"}, "values": {"net_doping_per_cm3": [1e+18, 1e+19, 1e+20, 1e+21], "seebeck_coefficient_microvolt_per_K": {"300 K": [-498, -301, -123, -42], "600 K": [-591, -394, -206, -81], "900 K": [-655, -458, -266, -116]}, "seebeck_coefficient_with_scattering_by_density_of_states_microvolt_per_K": {"300 K": [-456, -261, -88, -20], "600 K": [-537, -340, -152, -41], "900 K": [-589, -392, -200, -63]}, "seebeck_coefficient_by_axis_microvolt_per_K": {"a": {"300 K": [-502, -306, -127, -44], "600 K": [-598, -401, -213, -85], "900 K": [-663, -465, -274, -120]}, "c": {"300 K": [-492, -295, -117, -39], "600 K": [-581, -384, -196, -76], "900 K": [-643, -446, -255, -109]}}, "conductivity_over_relaxation_time_1e18_per_ohm_m_s": {"300 K": [0.091, 0.91, 8.7, 76], "600 K": [0.085, 0.85, 8.3, 76], "900 K": [0.081, 0.81, 8.0, 75]}, "conductivity_over_relaxation_time_by_axis_1e18_per_ohm_m_s": {"a": {"300 K": [0.076, 0.76, 7.5, 73], "600 K": [0.074, 0.74, 7.4, 73], "900 K": [0.073, 0.73, 7.3, 72]}, "c": {"300 K": [0.12, 1.2, 11, 82], "600 K": [0.11, 1.1, 10, 81], "900 K": [0.097, 0.97, 9.4, 80]}}, "fermi_level_above_the_conduction_band_bottom_eV": {"300 K": [-0.09, -0.02, 0.06, 0.3], "600 K": [-0.23, -0.11, 0.03, 0.29], "900 K": [-0.39, -0.21, -0.02, 0.27]}, "conductivity_mass_in_electron_masses": {"300 K": [0.31, 0.31, 0.32, 0.37], "600 K": [0.33, 0.33, 0.34, 0.37], "900 K": [0.35, 0.35, 0.35, 0.38]}, "seebeck_mass_in_electron_masses": {"300 K": [1.0, 1.0, 1.0, 1.4], "600 K": [1.1, 1.1, 1.1, 1.4], "900 K": [1.2, 1.2, 1.2, 1.4]}, "highest_power_factor_over_relaxation_time_1e10_W_per_m_K2_s": {"300 K": 14, "600 K": 50, "900 K": 100}, "doping_at_that_power_factor_per_cm3": {"300 K": 8e+20, "600 K": 1e+21, "900 K": 1e+21}, "seebeck_coefficient_at_that_power_factor_microvolt_per_K": {"300 K": -46, "600 K": -81, "900 K": -116}, "with_a_coefficient_of_at_least_100_microvolt_per_K": {"highest_power_factor_over_relaxation_time_1e10_W_per_m_K2_s": {"300 K": 13, "600 K": 48}, "doping_at_that_power_factor_per_cm3": {"300 K": 8e+19, "600 K": 6e+20}, "seebeck_coefficient_at_that_power_factor_microvolt_per_K": {"300 K": -141, "600 K": -101}}, "gap_of_these_bands_eV": 2.0}, "ground_state": {"method": "r²SCAN", "program": "dft", "energy_above_hull_meV_per_atom": 32, "magnetic_order": "none"}, "notes_on_the_results": {"notes": ["The bands are r²SCAN's, corrected by a fit to HSE06's own levels at 58 k-points. Near the edges the fit misses a point that is left out of it by about 2 meV, on average.", "The bands have a gap of 2.00 eV, against a gap of 1.61 eV in r²SCAN with spin–orbit coupling.", "Within 0.3 eV of their bottom, the conduction bands have minima at the zone-boundary point k = (0, 0.5, 1) (3 valleys), at Γ (one valley, 0.01 eV higher) and at the zone-boundary point k = (0, 0.5, 1) (3 valleys, 0.17 eV higher). Here k is in the reciprocal axes of the conventional cell. Valleys with a barrier of under 15 meV between them count as one.", "The highest power factor is sought among the dopings of 10¹⁷ to 10²¹ per cm³ that give the coefficient the carriers' own sign, and leave the Fermi level within 0.5 eV of the gap. At 600 and 900 K it is still rising at one of those limits. At 300 and 600 K its coefficient is under 100 μV/K in size, so the carriers' own conduction of heat would leave a poor thermoelectric."]}, "run_times": {"this_property": ["r²SCAN+SOC single point with band energies, 5 runs (4 atoms, 108 k-points): from 7 s (bands at 7 k-points) to 14 s (bands at 58 k-points) on 4 vCPUs, summing to 46 s.", "r²SCAN+SOC single point with band energies, 2 runs (4 atoms, 108 k-points): 9 s (bands at 196 k-points) and 12 s (bands at 199 k-points) on 16 vCPUs (AMD EPYC).", "Gaussian-process model of a hybrid's correction to the bands, 3 runs: 2 s each on 4 vCPUs (AMD EPYC), summing to 6 s.", "HSE06+SOC single point with band energies, 2 runs (4 atoms, 64 k-points, light settings): 51 s (bands at 20 k-points) and 55 s (bands at 28 k-points) on 16 vCPUs (AMD EPYC).", "BoltzTraP2, band interpolation and Boltzmann transport (4 atoms, 16 bands, 436 irreducible k-points): 38 s on 4 vCPUs (AMD EPYC).", "BoltzTraP2, band interpolation and search for valleys (4 atoms, 16 bands, 436 irreducible k-points): 35 s on 4 vCPUs (AMD EPYC).", "Together these used 42 vCPU-minutes."]}}